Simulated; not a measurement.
{"formula": "Sr3Mg5Zn6", "space_group": "Immm", "property": "electric field gradients and quadrupole couplings", "method": {"name": "r²SCAN", "program": "dft", "known_error": "In our tests on 74 crystals, 83 quadrupole couplings of various elements lay typically 10% from the measured ones, and within 25% four times in five, though small ones can be far off."}, "notes": ["The gradients are for atoms at rest. Vzz is the tensor's principal value of largest size. A coupling is the size of eQVzz/h, for the isotope's tabulated quadrupole moment Q (Stone, IAEA, INDC(NDS)-0833, 2021). A site's number counts its element's sites in the structure's order."], "caution": "Some of these results are doubtful; see the notes after them.", "values": {"sites": {"Sr1": {"Vzz_1e21_V_per_m2": -5.7, "asymmetry": 0.77, "isotope": "87Sr", "quadrupole_coupling_size_MHz": 42.0, "highest_NQR_line_MHz": 6.66}, "Sr2": {"Vzz_1e21_V_per_m2": -2.74, "asymmetry": 0.67, "isotope": "87Sr", "quadrupole_coupling_size_MHz": 20.2, "highest_NQR_line_MHz": 3.24}, "Mg1": {"Vzz_1e21_V_per_m2": 1.36, "asymmetry": 0.48, "isotope": "25Mg", "quadrupole_coupling_size_MHz": 6.56, "highest_NQR_line_MHz": 1.89}, "Mg2": {"Vzz_1e21_V_per_m2": -0.6, "asymmetry": 0.88, "isotope": "25Mg", "quadrupole_coupling_size_MHz": 2.9, "highest_NQR_line_MHz": 0.781}, "Zn1": {"Vzz_1e21_V_per_m2": 5.36, "asymmetry": 0.49, "Vzz_axis": "along b", "isotope": "67Zn", "quadrupole_coupling_size_MHz": 15.8, "highest_NQR_line_MHz": 4.55}, "Zn2": {"Vzz_1e21_V_per_m2": 2.53, "asymmetry": 0.95, "Vzz_axis": "at 85° to its shortest bond (to Zn)", "isotope": "67Zn", "quadrupole_coupling_size_MHz": 7.48, "highest_NQR_line_MHz": 1.99}}}, "structure": {"cell": {"a": 4.485, "b": 10.862, "c": 13.641}, "sites": [["Sr", "2a", 0, 0, 0], ["Sr", "4i", 0, 0, 0.3135], ["Mg", "2d", 0.5, 0, 0.5], ["Mg", "8l", 0, 0.327, 0.3173], ["Zn", "4h", 0, 0.2079, 0.5], ["Zn", "8l", 0, 0.2836, 0.1015]], "relaxed_in": "r²SCAN", "starting_structure": "a calculated one from the Alexandria database"}, "ground_state": {"method": "r²SCAN", "program": "dft", "energy_above_hull_meV_per_atom": 25, "magnetic_order": "none"}, "notes_on_the_results": {"notes": ["At Zn2, a coarser mesh of k-points changes the gradient by 7%.", "At Sr1, Sr2, Mg1 and Mg2, a coarser mesh of k-points may change the gradient by up to a quarter, or by 0.04 × 10²¹ V/m² where it is small.", "Where the asymmetry is near 1, Vzz's sign and axis say little."]}, "run_times": {"this_property": ["r²SCAN single point with electric field gradients, 2 runs (14 atoms): 12 s (288 k-points) and 19 s (576 k-points) on 16 vCPUs (AMD EPYC)."]}}